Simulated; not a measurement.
{"formula": "TlBr", "space_group": "Pm-3m", "property": "relaxed structure and ground state", "method": {"name": "PBE", "program": "VASP 6.6.1", "in_general": "The crystal is relaxed with density functional theory in VASP, a plane-wave PAW code, using PBE, a GGA functional, with spin. DFT starts from a learned potential's guess (PET-MAD or PET-OMat) where that lies near the starting structure, and from the starting structure too where the guess goes far. A few collinear magnetic orders are tried wherever a moment survives, and the relaxation keeps the starting symmetry unless such an order lowers it. All this is at 0 K, for perfectly ordered crystals, without zero-point energy, spin–orbit coupling, a Hubbard U or long-range dispersion forces. VASP gives the energies, forces and stresses, and our own optimiser moves the atoms and the cell, with the stress corrected for the finite cutoff.", "caveats": ["Spin–orbit coupling, which is left out, may narrow this gap. In our tests on 202 insulators with thallium, pooled over methods from PBE and r²SCAN to hybrids and G₀W₀, it took 0.15 eV off the gap in the median, and up to 1.0."]}, "structure": {"cell": {"a": 4.052}, "sites": [["Tl", "1a", 0, 0, 0], ["Br", "1b", 0.5, 0.5, 0.5]], "relaxed_in": "PBE", "starting_structure": "a measured one from the Crystallography Open Database", "before_relaxation": {"space_group": "Pm-3m", "cell": {"a": 3.98}, "sites": [["Tl", "1a", 0, 0, 0], ["Br", "1b", 0.5, 0.5, 0.5]]}}, "values": {"volume_Å3_per_atom": 33.26, "density_g_per_cm3": 7.1, "formation_energy_eV_per_atom": -0.836, "band_gap_eV": 1.99, "least_direct_gap_eV": 1.99, "magnetic_order": "none"}, "measured": ["Measured at an unlisted temperature: a = 3.980 Å (Wyckoff, Crystal Structures, volume 1, 1963; COD 9008825). The relaxed volume is 5.5% larger."], "notes_on_the_results": {"notes": ["Relaxed TlBr: space group Pm-3m, 2 atoms in the primitive cell, 33.26 Å³ per atom, 7.10 g/cm³", "Neighbours: Tl has 8 Br at 3.51 Å [TlBr₈ cube]. Br has 8 Tl at 3.51 Å.", "Formation energy: −0.836 eV per atom, from hcp Tl (space group P6_3/mmc) and solid Br₂ (space group Cmce).", "Magnetism: no moments survive from a start with parallel spins.", "Band gap (PBE): 1.99 eV, direct, at X. Spin–orbit coupling, which is left out, may narrow this gap. In our tests on 202 insulators with thallium, pooled over methods from PBE and r²SCAN to hybrids and G₀W₀, it took 0.15 eV off the gap in the median, and up to 1.0."]}, "run_times": {"this_calculation": ["VASP, PBE single point (2 atoms, 5×5×5 k-mesh, spin-polarised, light settings): 6 s on 16 vCPUs (AMD EPYC).", "The learned potential PET-OMat, finite-difference Hessian to precondition DFT's relaxation, 2 runs (2 atoms): 7 to 9 s each on 4 vCPUs (AMD EPYC).", "VASP, PBE relaxation, 2 runs (2 atoms, 3 steps): 14 s (500 k-points) and 17 s (5×5×5 k-mesh) on 16 vCPUs (AMD EPYC).", "VASP, PBE single point with band energies (2 atoms, 128 k-points, bands at 59 k-points): 10 s on 16 vCPUs (AMD EPYC).", "Together these used 14 vCPU-minutes."]}}